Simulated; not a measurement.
{"formula": "PrCu3Ru4O12", "space_group": "Im-3", "property": "magnetic ground state among collinear orders", "method": {"name": "r²SCAN", "program": "our DFT code", "known_error": "On oxides and halides that come out as metals without a U in our tests, it told rightly whether a magnet has a net moment or is an antiferromagnet in 25 of 44, and gave moments to 32 of 38 that have no magnetic order. Its competing phases and elements may have used any of our builds. Put on one zero, their energies agreed within 0.13 meV per atom in nine of ten, but about one magnetic run in fifty ended in another state."}, "notes": ["The moments are spins alone, and a site's is that within a sphere whose radius is about 0.4 of its atom's shortest bond. That holds only a third to three quarters of a 4d or 5d ion's spin.", "Pr is calculated as trivalent, with its 4f electrons held in the core, so their moment and levels are left out. Its PAW file is pslibrary's, regenerated with an added f projector that was set by agreement with VASP.", "r²SCAN binds monovalent Cu in oxides too weakly against divalent Cu and the metal, by about 0.1 eV for each Cu atom in our test against measurement. So it makes Cu₂O unstable against CuO and Cu, though the real one is stable.", "Without a U, r²SCAN can turn an insulating oxide or halide with moments into a metal.", "r²SCAN can give a metal moments that are too large, or that the real one lacks, and can choose the wrong order."], "caution": "Some of these results are doubtful; see the notes after them.", "structure": {"cell": {"a": 7.463}, "sites": [["Pr", "2a", 0, 0, 0], ["Cu", "6b", 0, 0.5, 0.5], ["Ru", "8c", 0.25, 0.25, 0.25], ["O", "24g", 0, 0.1717, 0.3071]], "relaxed_in": "r²SCAN", "starting_structure": "a calculated one from the Materials Project"}, "values": {"magnetic_order_without_4f_moments": "ferrimagnetic", "kind_of_order_is_decided_in_this_method": true, "net_moment_without_4f_moments_μB_per_formula_unit": 4.0, "magnetisation_without_4f_moments_T": 0.22, "site_moments_without_4f_moments_μB": {"Cu": -0.42, "Ru": 0.83, "O": 0.07}, "spin_polarisation_at_fermi_level_percent_without_4f_moments": -100, "whole_band_gap_of_the_insulating_spin_eV": 0.56, "list_of_orders": [{"order": "the ground state's order (spins opposed in all of the Cu–Ru pairs at 3.23 Å, none of the Cu–Cu pairs at 3.73 Å and none of the Ru–Ru pairs at 3.73 Å)", "energy_meV_per_magnetic_atom": 0}, {"order": "spins opposed in 5/12 of the Cu–Ru pairs at 3.23 Å, 1/3 of the Cu–Cu pairs at 3.73 Å and 1/3 of the Ru–Ru pairs at 3.73 Å", "energy_meV_per_magnetic_atom": 24}, {"order": "spins opposed in 3/4 of the Cu–Ru pairs at 3.23 Å, none of the Cu–Cu pairs at 3.73 Å and half of the Ru–Ru pairs at 3.73 Å", "energy_meV_per_magnetic_atom": 24}]}, "ground_state": {"method": "r²SCAN", "program": "our DFT code", "energy_above_hull_meV_per_atom": 11}, "notes_on_the_results": {"notes": ["By their coarse meshes of k-points, the list's energies can be several meV off.", "The polarisation is averaged over about 0.1 eV, and is negative since it favours the minority spin.", "Spins are opposed in all of the Cu–Ru pairs at 3.23 Å and in none of the Cu–Cu pairs at 3.73 Å.", "This is the lowest state found from 15 collinear starts. The list's distances and energies, per Cu or Ru atom, are from rougher runs with fewer k-points, on the structure relaxed from parallel spins. Some spins of a parallel start turned over by themselves, so there is no relaxed parallel state to compare with. The list leaves out further states, from +28 up.", "It is a half-metal, with its gap in the majority spin.", "The ground state leaves out spin–orbit coupling, which is strong on Ru, and can change or remove the moments, and with them the order and any gap."]}}